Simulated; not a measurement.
{"formula": "CaTi2S4", "space_group": "C2/m", "property": "Bader charges", "method": {"name": "r²SCAN, with Bader's analysis of the density", "program": "our DFT code", "known_error": "In our tests on over 100 crystals, our DFT code's and VASP's mean charges of an element differed by 0.01 e in the median, and by about 0.3 e at most, in perchlorates, where our DFT code's match a calculation with all the electrons."}, "notes": ["Sites are numbered by element in the order of the structure's list, and are given only where an element's atoms differ by 0.05 e or more.", "A Bader charge is not an oxidation state: in a salt it's usually smaller, and in an alloy it also counts how the atoms share the space.", "Our own script averages the atoms' charges, and gives any maximum of the density on a bond between two like atoms of a non-metal or metalloid to those atoms.", "Electrons between the atoms, as in an electride, count as an atom's unless the density has a maximum there.", "The remaining notes are on the crystal's structure and ground state.", "Without a U, r²SCAN can turn an insulating sulfide or selenide with moments into a metal, as r²SCAN did GaV₄S₈ in our tests, though most such metals had no gap in HSE06 either.", "r²SCAN can give a metal moments that are too large, or that the real one lacks, and can choose the wrong order."], "caution": "The crystal's structure or ground state is in some doubt; see the notes after the results.", "structure": {"cell": {"a": 14.177, "b": 3.594, "c": 6.061, "beta": 111.67}, "sites": [["Ca", "2a", 0, 0, 0], ["Ti", "4i", 0.2578, 0, 0.2872], ["S", "4i", 0.1344, 0, 0.4808], ["S", "4i", 0.3487, 0, -0.0038]], "relaxed_in": "r²SCAN", "starting_structure": "a calculated one from the Materials Project"}, "values": {"mean_charges_e": {"Ca": 1.51, "Ti": 1.72, "S": -1.24}, "charges_of_unlike_sites_e": {"S1": -1.2, "S2": -1.27}, "mean_basin_volumes_Å3": {"Ca": 13.5, "Ti": 9.7, "S": 27.7}}, "ground_state": {"method": "r²SCAN", "program": "our DFT code", "energy_above_hull_meV_per_atom": 56, "magnetic_order": "ferromagnetic", "kind_of_order_is_decided_in_this_method": false}, "notes_on_the_results": {"notes": ["The remaining notes are on the crystal's structure and ground state.", "The magnetic order is undecided, since the lowest states are too close to rank with confidence."]}, "run_times": {"this_property": ["Our DFT code, r²SCAN single point with Bader charges (7 atoms, 768 k-points, spin-polarised): 36 s on 16 vCPUs (Intel Xeon)."]}}